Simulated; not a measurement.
{"formula": "Zr6AuTe2", "space_group": "P-62m", "property": "optical response and colour of a metal", "method": {"name": "r²SCAN", "program": "dft", "known_error": "In our tests on 21 metals, its reflectance near 633 nm missed the measured one by 4 percentage points in the median, but by 19 to 28 in copper, TiN and AuAl₂, and in an earlier test by 38 in VN."}, "notes": ["The spectrum is that of independent particles, without local fields or spin–orbit coupling. The free electrons' damping isn't calculated, but taken as 0.1 eV. The transitions between bands are smeared by 0.1 eV, and their lifetimes, which would smooth peaks and dips, are left out.", "A reflectance is a flat surface's at normal incidence, and the colour is that of its mirror reflection in daylight. They and ε are means over polarisations. The film is free-standing and has that mean ε, and the sunlight is AM1.5G. The sphere is far smaller than the wavelength, and a value for a range is a mean over photon energy.", "The lowest plasmon is taken as the first energy at which ε₁ rises through zero with an ε₂ under 2, or under 5 if that zero is sharp. The strongest peak of energy loss can lie far higher. Over 8 eV ε₁ often grazes zero, so the plasmon can be many eV wide, and another zero could have counted. Its energy hasn't been tested against measurement."], "caution": "Some of these results are doubtful; see the notes after them.", "values": {"unscreened_plasma_energy_of_free_electrons_eV": 2.51, "least_unscreened_plasma_energy_over_polarisations_eV": 1.15, "polarisation_of_plasmon_and_onset": "along c", "lowest_plasmon_eV": 17.04, "interband_onset_eV": null, "reflectance_percent": {"450 nm": 48, "550 nm": 55, "633 nm": 56, "650 nm": 56}, "permittivity_at_633_nm": {"ε1": 0.27, "ε2": 21}, "interband_ε2": {"0.5 eV": 62, "0.75 eV": 49, "1 eV": 44, "1.25 eV": 36, "1.5 eV": 30, "2 eV": 21, "3 eV": 15, "5 eV": 8.0}, "colour_CIELAB": {"L*": 78, "a*": 0, "b*": 5, "C*": 5}, "sunlight_absorbed_by_an_opaque_piece_percent": 43, "daylight_through_a_10_nm_film_percent": 23, "width_of_hyperbolic_range_eV": 0.0, "absorption_of_a_small_sphere_in_water_um2_per_um3": {"400 to 700 nm": 15, "700 to 1350 nm": 4.5}, "mean_interband_ε2_from_800_to_2500_nm": 43}, "structure": {"cell": {"a": 7.727, "c": 3.87}, "sites": [["Zr", "3f", 0.4105, 0, 0], ["Zr", "3g", 0.7489, 0, 0.5], ["Au", "1a", 0, 0, 0], ["Te", "2d", "1/3", "2/3", 0.5]], "relaxed_in": "r²SCAN", "starting_structure": "a calculated one from the Alexandria database"}, "ground_state": {"method": "r²SCAN", "program": "dft", "energy_above_hull_meV_per_atom": 0, "magnetic_order": "none"}, "notes_on_the_results": {"notes": ["The free electrons' plasma energy is 2.51 eV (1.2 across c and 4.0 along c). The plasmon is given for light polarised along c, where the crystal conducts best. That polarisation's ε₁ first rises through zero at 0.74 eV, but with an ε₂ of 39 that is too damped to count as a plasmon. The lowest zero that is sharp, or has little loss, is the plasmon at 17.04 eV.", "For light polarised along c, the ε₂ of the transitions between bands is already over 1 at 0.3 eV, the lowest energy that is looked at, so no onset is given. A clear window, in which it stays under 1 just above the plasmon, is looked for only where the plasmon lies under 5 eV.", "At 633 nm, by axis, ε is 3.8 + 22i across c and −6.8 + 20i along c. Depending on the polarisation, it reflects 53% across c and 61% along c, a contrast of 8 points.", "The absorption of a small sphere of it in water has no strong, clear peak between 0.5 and 5 eV, but rises to 57 μm² per μm³ by 5 eV. The sphere's plasmon needs ε₁ near −3.5 and a small ε₂.", "From 1.33 eV to 2.40 eV, ε₁ is negative for one polarisation and positive for another, and that is the widest of several such stretches. But to count as hyperbolic it has to be larger in size than ε₂ in both, and no such range is 0.05 eV wide. Within that stretch it comes nearest at 1.84 eV, where ε is 4.4 + 23i across c and −6.0 + 23i along c.", "Its free electrons move almost only along one direction. Such a metal often opens a gap by a Peierls distortion, which needs a larger cell or less symmetry than the relaxation allows."]}, "run_times": {"this_property": ["r²SCAN single point with independent-particle optics (9 atoms, 396 k-points, 151 bands, k·p interpolation between the k-points): 93 s on 4 vCPUs (AMD EPYC)."]}}